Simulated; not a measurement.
{"formula": "RbSr2OsO5", "space_group": "Immm", "property": "magnetic ordering temperature, exchange couplings and magnons", "method": {"name": "r²SCAN linear response, with a classical Monte Carlo", "program": "The DFT code and UppASD 6.0.2", "known_error": "On insulators it came within a fifth of the measured ordering temperature for 10 of 16 in our first test, but within a quarter for only 3 of 11 in a second, where it gave 0.5 to 5 times the measured one."}, "notes": ["The spins are turned slightly, with all the electrons free to relax, and the energy is mapped on E = −Σ J e·e over pairs of unit vectors, so a positive J favours parallel spins.", "The response is on a k-mesh of 84 points, with 192 empty bands and a smearing of 0.05 eV.", "Moments on 4d and 5d elements, here Os, often shrink when they're turned far, which this model leaves out. Of the insulators on which we first tested this response against measurement, only one had such spins.", "The Curie–Weiss temperature is much rougher than an ordering temperature, and can have the wrong sign where couplings compete.", "A coupling's neighbours are the number of such pairs that an atom of its first site has, on average.", "With the same couplings, quantum spins S would have mean-field and Curie–Weiss temperatures (S + 1)/S times as large as these classical ones.", "An element's sites are numbered as they come in the structure.", "The values leave out spin–orbit coupling.", "The remaining notes are on the crystal's structure and ground state.", "With spin–orbit coupling a gap in r²SCAN is usually too narrow, so it needn't be nearer the real one than the gap without.", "The magnetic orders were compared without spin–orbit coupling, which is strong on Os, and can change which is lowest.", "r²SCAN can choose the wrong magnetic order, or give one to a crystal that really has none."], "caution": "Some of these results are doubtful; see the notes after them.", "values": {"neel_temperature_K": 90, "mean_field_temperature_K": 599, "curie_weiss_temperature_K": -547, "model_keeps_the_order": true, "magnon_bandwidth_meV": 123, "fastest_magnon_speed_km_per_s": 72, "mean_spins_with_what_they_induce_μB": {"Os": 2.64}, "chief_couplings": [{"pair": "Os–Os", "distance_Å": 3.9, "neighbours": 2, "spins": "opposed", "J_meV": -72.0}, {"pair": "Os–Os", "distance_Å": 6.24, "neighbours": 2, "spins": "opposed", "J_meV": -1.8}, {"pair": "Os–Os", "distance_Å": 6.8, "neighbours": 4, "spins": "parallel", "J_meV": -0.1}, {"pair": "Os–Os", "distance_Å": 6.8, "neighbours": 4, "spins": "opposed", "J_meV": 0.01}, {"pair": "Os–Os", "distance_Å": 7.79, "neighbours": 2, "spins": "parallel", "J_meV": 3.8}]}, "structure": {"cell": {"a": 3.897, "b": 6.239, "c": 11.429}, "sites": [["Rb", "2a", 0, 0, 0], ["Sr", "4j", 0.5, 0, 0.2772], ["Os", "2c", 0.5, 0.5, 0], ["O", "2d", 0.5, 0, 0.5], ["O", "8l", 0, 0.2138, 0.3711]], "relaxed_in": "r²SCAN", "starting_structure": "a calculated one from the Alexandria database"}, "ground_state": {"method": "r²SCAN", "program": "dft", "energy_above_hull_meV_per_atom": 0, "magnetic_order": "antiferromagnetic"}, "notes_on_the_results": {"notes": ["In this calculation it is an insulator. The moment on O2 (0.12 μB) counts as induced, and not as a spin.", "All of one atom's couplings add up to: Os +155 meV. In such a sum each counts as positive where it favours this order. The model fades them out between 7 and 14 Å, and each sum is of the faded ones, though the chief couplings are given whole. In the model, parallel spins lie 148 meV per spin above this order, with the structure held.", "This order isn't quite stable in the model, but cooling it in UppASD finds nothing that is lower by a thousandth of its energy.", "In one direction its order has next to no stiffness, since its layers or chains are hardly coupled or since couplings cancel, and a lone layer or chain of such spins never quite orders. So the Monte Carlo's figure is only an estimate: the temperature at which the order spreads across the finite sample that was simulated, or across one of its layers. Whether and where the real crystal orders would depend on its anisotropy and on quantum fluctuations, which are left out.", "The magnons are from linear spin-wave theory without anisotropy. The long waves' speed in the slowest direction couldn't be settled.", "The remaining notes are on the crystal's structure and ground state.", "Without a U, the gap in r²SCAN of a compound with moments on an open d shell can be several times too narrow."]}, "run_times": {"this_property": ["r²SCAN single point (18 atoms, 63 k-points, spin-polarised, light settings): 10 s on 16 vCPUs (Intel Xeon).", "r²SCAN single point with exchange couplings (18 atoms, 84 k-points, spin-polarised): 5.3 min on 16 vCPUs (Intel Xeon).", "UppASD, classical Heisenberg Monte Carlo temperature scan with the model's ground state and spin waves (2 spins and 88 couplings per cell, supercells of some thousands of spins): 34 s on 16 vCPUs (AMD EPYC).", "Together these used 97 vCPU-minutes."]}}